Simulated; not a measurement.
{"formula": "FrMn5Te8", "space_group": "C2/m", "property": "relaxed structure and formation energy", "method": {"name": "r²SCAN+rVV10", "program": "dft", "known_error": "On compounds with a large volume per atom in our tests, it missed measured formation enthalpies by 0.06 eV per atom and volumes by 1.7% on average."}, "notes": ["DFT took every step of the relaxation. No distortion of lower symmetry was looked for, except any that an order of spins or orbitals brings, so the crystal may be unstable against one.", "The values with spin–orbit coupling rest on a further run, with no atom moved and the spins started along c. All the others leave it out.", "The hull is built from a list of measured and predicted phases of these elements, in the same method. Most of those were relaxed by a learned potential and then loosely by DFT, which in a few left the potential's cell as it was.", "The states at the Fermi level are averaged over about 0.1 eV.", "A label such as Mn1 counts that element's sites, in the structure's order.", "Our list of phases has no other structure of this formula, so none was compared.", "Nearly all the compounds of Fr from which the hull is built are copies of like elements' compounds, so a missing competing phase is likelier than usual.", "Francium has no stable isotope, so this crystal is radioactive.", "r²SCAN+rVV10 can give a metal moments that are too large, or that the real one lacks, and can choose the wrong order.", "r²SCAN's large moments on Mn made several metals' volumes over 5% too large in our tests."], "values": {"formation_energy_eV_per_atom": -0.572, "energy_above_hull_meV_per_atom": 26, "band_gap_eV": 0.0, "states_at_fermi_level_per_eV_per_atom": 0.43, "unenhanced_sommerfeld_coefficient_mJ_per_K2_per_mol_of_atoms": 1.02, "density_g_per_cm3": 6.34, "volume_Å3_per_atom": 28.42, "magnetic_order": "ferromagnetic", "kind_of_order_is_decided_in_this_method": true, "net_moment_μB_per_formula_unit": 20.0, "formation_energy_with_spin_orbit_eV_per_atom": -0.571, "band_gap_with_spin_orbit_eV": 0.0, "states_at_fermi_level_with_spin_orbit_per_eV_per_atom": 0.43, "dimensions_of_bonding": 3, "is_polar": false, "nearest_neighbours_Å": {"Mn–Te": 2.73, "Fr–Te": 3.9}, "neighbours": {"Fr": "10 Te (4 at 3.90, 2 at 3.94 and 4 at 4.02 Å)", "Mn1": "6 Te (2 at 2.73 and 4 at 2.77 Å) [MnTe₆ octahedron, angles 86 to 94°]", "Mn2 and Mn3": "6 Te at 2.74 to 2.89 Å [MnTe₆ octahedron, angles 86 to 95°]", "Te1": "4 Mn (2 at 2.77, 1 at 2.82 and 1 at 2.85 Å) and 1 Fr at 3.94 Å", "Te2": "5 Mn (1 at 2.83, 2 at 2.88 and 2 at 2.89 Å)", "Te3 and Te4": "3 Mn at 2.73 to 2.76 Å and 2 Fr at 3.90 to 4.02 Å"}, "shortest_distances_of_other_pairs_Å": {"Mn–Mn": 3.27}, "lowest_mixture_of_other_formulas": [{"formula": "MnTe2", "space_group": "P-3m1", "share_of_atoms": 0.536, "formation_energy_eV_per_atom": -0.41, "structure_is_by_analogy": true}, {"formula": "Fr2Mn3Te4", "space_group": "Ibam", "share_of_atoms": 0.321, "formation_energy_eV_per_atom": -0.925, "structure_is_by_analogy": true}, {"formula": "MnTe", "space_group": "P4/nmm", "share_of_atoms": 0.143, "formation_energy_eV_per_atom": -0.568, "structure_is_from": "our own calculations"}], "energy_above_that_mixture_meV_per_atom": 26}, "structure": {"cell": {"a": 20.729, "b": 4.039, "c": 9.847, "beta": 105.17}, "sites": [["Fr", "2a", 0, 0, 0], ["Mn", "2d", 0, 0.5, 0.5], ["Mn", "4i", 0.1605, 0, 0.4938], ["Mn", "4i", 0.2051, 0, 0.8382], ["Te", "4i", 0.0711, 0, 0.6661], ["Te", "4i", 0.257, 0, 0.3361], ["Te", "4i", 0.3336, 0, 0.0093], ["Te", "4i", 0.4119, 0, 0.6639]], "relaxed_in": "r²SCAN+rVV10", "before_relaxation": {"source": "a guess, made by putting other elements into another crystal's structure, with its cell estimated from like compounds, by learned potentials and a fit to DFT's volumes", "space_group": "C2/m", "cell": {"a": 20.822, "b": 4.067, "c": 9.877, "beta": 104.49}, "sites": [["Fr", "2a", 0, 0, 0], ["Mn", "2d", 0, 0.5, 0.5], ["Mn", "4i", 0.1584, 0, 0.4869], ["Mn", "4i", 0.2049, 0, 0.841], ["Te", "4i", 0.0715, 0, 0.6643], ["Te", "4i", 0.2606, 0, 0.3424], ["Te", "4i", 0.334, 0, 0.006], ["Te", "4i", 0.413, 0, 0.669]]}}, "notes_on_the_results": {"notes": ["Through its 6 Te, Mn1 shares edges with 6 Mn, and corners with 4 Mn (Mn–Te–Mn 130°). Through its 6 Te, Mn2 shares a face with 1 Mn, edges with 6 Mn, and corners with 4 Mn (Mn–Te–Mn 128 to 132°). Through its 6 Te, Mn3 shares a face with 1 Mn, edges with 4 Mn, and corners with 6 Mn (Mn–Te–Mn 128 to 132°). That count leaves out Fr.", "The formation energy is relative to bcc Fr (a calculated form, as the solid has never been made), antiferromagnetic δ-Mn (lower in r²SCAN+rVV10 than its usual form) and trigonal Te.", "The MnTe₂ in the mixture lies 5 meV per atom below a measured form, which is in space group Pa-3 (COD 1011352).", "The MnTe in the mixture lies 12 meV per atom below its usual form, which is in space group P6_3/mmc (COD 1537607).", "The relaxed crystal is itself among the listed phases, one built by analogy with a form of CsCr₅Te₈."]}, "run_times": {"relaxation_and_ground_state": ["r²SCAN+rVV10 single point (14 atoms, 24 k-points, spin-polarised): 2.6 min on 4 vCPUs (Intel Xeon).", "r²SCAN+rVV10 single point, 34 runs (spin-polarised): from 42 s (14 atoms, 144 k-points, light settings) to 10 min (28 atoms, 144 k-points) on 16 vCPUs, summing to 85 min.", "r²SCAN+rVV10 single point (56 atoms, 48 k-points, spin-polarised, light settings): 7.4 min on 32 vCPUs (Intel Xeon).", "r²SCAN+rVV10 relaxation, 3 runs (spin-polarised): from 6.0 min (14 atoms, 108 k-points, 7 steps) to 21 min (28 atoms, 54 k-points, 9 steps) on 16 vCPUs (Intel Xeon), summing to 41 min.", "r²SCAN+rVV10 single point with band energies, 3 runs (14 atoms, 240 k-points, spin-polarised): from 2.0 min (bands at 204 k-points) to 2.7 min (bands at 32 k-points) on 16 vCPUs, summing to 7.3 min.", "r²SCAN+rVV10 single point with density of states (14 atoms, 60 k-points, 480-point k-mesh for the density of states, spin-polarised): 1.8 min on 16 vCPUs (Intel Xeon).", "r²SCAN+rVV10+SOC single point with density of states (14 atoms, 60 k-points, 480-point k-mesh for the density of states): 23 min on 16 vCPUs (Intel Xeon).", "Together these used 46 vCPU-hours."]}}